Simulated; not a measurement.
{"formula": "AuInGa", "space_group": "P4/nmm", "property": "relaxed structure and formation energy", "method": {"name": "r²SCAN", "program": "our DFT code", "known_error": "On alloys and other crystals with few anions or none in our tests, it missed measured formation enthalpies by 0.05 eV per atom and volumes by 1.5% on average. Its competing phases and elements may have used any of our builds. Put on one zero, their energies agreed within 0.13 meV per atom in nine of ten, but about one magnetic run in fifty ended in another state."}, "notes": ["A learned potential took the relaxation's first steps, and DFT finished it. No distortion of lower symmetry was looked for, except any that an order of spins or orbitals brings, so the crystal may be unstable against one.", "The values with spin–orbit coupling rest on a further run, with no atom moved. All the others leave it out. In our tests on six compounds, our DFT code and VASP differed by 0.01 eV per atom on average in the coupling's effect on the formation energy.", "The hull is built from a list of measured and predicted phases of these elements, in the same method. Most of those were relaxed by a learned potential and then loosely by DFT, which in a few left the potential's cell as it was.", "In our tests the cohesive energies of 22 transition metals missed by 0.4 eV per atom on average, and a compound carries its elements' errors in proportion.", "The states at the Fermi level are averaged over about 0.1 eV.", "The formation energy is relative to fcc Au, tetragonal In and α-Ga.", "Our list of phases has no other structure of this formula, so none was compared."], "structure": {"origin_choice": 2, "cell": {"a": 4.495, "c": 6.321}, "sites": [["Au", "2c", 0.25, 0.25, 0.2761], ["In", "2a", 0.75, 0.25, 0], ["Ga", "2b", 0.75, 0.25, 0.5]], "relaxed_in": "r²SCAN", "before_relaxation": {"source": "a calculated one from the Open Quantum Materials Database", "space_group": "P4/nmm", "origin_choice": 2, "cell": {"a": 4.565, "c": 6.416}, "sites": [["Au", "2c", 0.25, 0.25, 0.2764], ["In", "2a", 0.75, 0.25, 0], ["Ga", "2b", 0.75, 0.25, 0.5]]}}, "values": {"formation_energy_eV_per_atom": -0.253, "energy_above_hull_meV_per_atom": 16, "cohesive_energy_eV_per_atom": 3.14, "band_gap_eV": 0.0, "states_at_fermi_level_per_eV_per_atom": 0.3, "unenhanced_sommerfeld_coefficient_mJ_per_K2_per_mol_of_atoms": 0.7, "density_g_per_cm3": 9.92, "volume_Å3_per_atom": 21.29, "magnetic_order": "none", "formation_energy_with_spin_orbit_eV_per_atom": -0.274, "band_gap_with_spin_orbit_eV": 0.0, "states_at_fermi_level_with_spin_orbit_per_eV_per_atom": 0.3, "dimensions_of_bonding": 3, "is_polar": false, "nearest_neighbours_Å": {"Au–Ga": 2.66, "Au–In": 2.85}, "neighbours": {"Au": "4 Ga at 2.66 Å and 4 In at 2.85 Å", "In": "4 Au at 2.85 Å, 2 Ga at 3.16 Å and 4 In at 3.18 Å", "Ga": "4 Au at 2.66 Å, 2 In at 3.16 Å and 4 Ga at 3.18 Å"}, "lowest_mixture_of_other_formulas": [{"formula": "AuGa2", "space_group": "Fm-3m", "share_of_atoms": 0.5, "formation_energy_eV_per_atom": -0.225, "structure_is_from": "the Materials Project"}, {"formula": "AuIn2", "space_group": "Fm-3m", "share_of_atoms": 0.5, "formation_energy_eV_per_atom": -0.312, "structure_is_from": "the Materials Project"}], "energy_above_that_mixture_meV_per_atom": 16}, "notes_on_the_results": {"notes": ["The relaxed crystal is itself among the listed phases, one from OQMD.", "No lower state came from starting with parallel spins."]}, "run_times": {"relaxation_and_ground_state": ["The learned potential PET-MAD, first guess at the structure, which DFT may not use (6 atoms): 14 s on 4 vCPUs (Intel Xeon).", "Our DFT code, r²SCAN single point, 5 runs (6 atoms): from 7 s (72 k-points, spin-polarised) to 10 s (720 k-points) on 4 vCPUs (AMD EPYC), summing to 41 s.", "Our DFT code, r²SCAN relaxation (6 atoms, 294 k-points, 5 steps): 11 s on 4 vCPUs (AMD EPYC).", "Our DFT code, r²SCAN single point with band energies (6 atoms, 360 k-points, bands at 186 k-points): 14 s on 4 vCPUs (AMD EPYC).", "Our DFT code, r²SCAN single point with density of states (6 atoms, 245 k-points, 1,960-point k-mesh for the density of states): 16 s on 4 vCPUs (AMD EPYC).", "Our DFT code, r²SCAN+SOC single point with density of states (6 atoms, 245 k-points, 1,960-point k-mesh for the density of states): 17 s on 16 vCPUs (AMD EPYC).", "Together these used 11 vCPU-minutes."]}}